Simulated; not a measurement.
{"formula": "WAl5", "space_group": "P6_322", "property": "core-level shift in X-ray photoemission", "of": {"line": "W 4f", "reference": "tungsten, in space group 229"}, "method": {"name": "r²SCAN without spin–orbit coupling, with a core electron lifted to the Fermi level on one atom in a supercell of 36 atoms, and the valence electrons relaxed (ΔSCF). Our own script subtracts the reference crystal's result", "program": "VASP 6.6.1", "known_error": "In our tests on 43 lines of metals it missed the measured shifts by 0.3 eV on average, and Pd's and Pt's in intermetallics were about 0.6 too high."}, "notes": ["A positive shift is a higher binding energy than the reference's. The initial-state part is from the level's depth in the ground state, and the screening part is positive where the hole is screened less well than in the reference. Satellites, vibrations and surfaces are left out.", "The level's depth is from the crystal's own cell, and the screening part from two runs of the supercell with the same settings, with the hole and without. There the hole's atom is a species of its own, and the others may have softer PAW files.", "The reference was calculated at its measured structure."], "structure": {"cell": {"a": 4.867, "c": 8.837}, "sites": [["W", "2c", "1/3", "2/3", 0.25], ["Al", "2b", 0, 0, 0.25], ["Al", "2d", "1/3", "2/3", 0.75], ["Al", "6g", 0.6625, 0, 0]], "relaxed_in": "r²SCAN", "starting_structure": "a calculated one from the Materials Project"}, "values": {"binding_energy_from_the_fermi_level_eV": 30.79, "binding_energy_shift_eV": -0.61, "initial_state_part_eV": -0.45, "screening_part_eV": -0.16, "counted_from": "the Fermi level", "reference_counted_from": "the Fermi level"}, "ground_state": {"method": "r²SCAN", "program": "our DFT code", "energy_above_hull_meV_per_atom": 0, "magnetic_order": "none"}, "run_times": {"this_property": ["VASP, r²SCAN ground state with its core levels, 2 runs: 26 s (1 atom, 24×24×24 k-mesh) and 67 s (12 atoms, 600 k-points) on 16 vCPUs (AMD EPYC).", "VASP, r²SCAN ΔSCF core-level binding energy from a ground state and a core-hole run, 2 runs (4×4×4 k-mesh): 4.1 min (36 atoms) and 5.2 min (27 atoms) on 16 vCPUs.", "Together these used 2.9 vCPU-hours.", "Its runs, timed or not, include those on its reference."]}}